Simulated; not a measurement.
{"formula": "Nb1.5Hf1.5Si2", "space_group": "P4/mbm", "property": "random alloy", "of": {"alloy": "(Nb1-xHfx)3Si2", "x": 0.5}, "method": {"name": "r²SCAN on a special quasirandom cell of 60 atoms, at 0 K and without the entropy of mixing", "program": "The DFT code, and icet 4.0 for the arrangement", "known_error": "We have no test on such alloys, and in our tests on eight alloys of two metals, the mixing energy missed the measured or fitted one by 17 meV per atom on average, and by 48 in Cu–Au."}, "notes": ["Neither end member was found to have moments, and the cell was calculated without spin.", "Nb is spread evenly over 2 kinds of site, though real atoms may prefer one.", "The formation energy is relative to bcc Nb, hcp Hf and diamond Si."], "structure": {"cell": {"a": 6.852, "c": 3.577}, "sites": [[{"Nb": 0.5, "Hf": 0.5}, "2a", 0, 0, 0], [{"Nb": 0.5, "Hf": 0.5}, "4h", 0.1727, 0.6727, 0.5], ["Si", "4g", 0.3751, 0.8751, 0]], "relaxed_in": "r²SCAN", "starting_structure": "one between the relaxed Nb3Si2 and Hf3Si2, both begun in the structure of Nb3Si2, which is a calculated one from the Materials Project"}, "values": {"mixing_energy_meV_per_atom": -32.5, "interaction_parameter_eV_per_shared_site": -0.217, "formation_energy_eV_per_atom": -0.806, "density_g_per_cm3": 9.16, "volume_Å3_per_atom": 16.79, "volume_above_vegards_law_percent": -0.5}, "ground_state": {"method": "r²SCAN", "program": "dft", "energy_above_hull_meV_per_atom": 32}, "notes_on_the_results": {"notes": ["Among measured and predicted phases the hull is of Hf2NbSi2 (P4/mbm), Nb5Si3 (I4/mcm) and Hf2Nb3Si4 (P2_1/c), and lies 65 meV per atom below the end members in this structure, from which the mixing energy is taken.", "The mixing energy takes the end members on the cell's own k-points, and would be −32.3 meV per atom with them on their usual meshes. In our tests on small cells of metals, the k-points left errors of up to 4 meV per atom in the mixing energy.", "The structure is the supercell's average, in Nb3Si2's symmetry, and the atoms lie up to 0.06 Å from its sites. A learned potential took the relaxation's first steps, and DFT finished it."]}, "run_times": {"this_property": ["r²SCAN single point, 9 runs: from 6 s (10 atoms, 192 k-points, light settings) to 21 s (20 atoms, 96 k-points, spin-polarised, light settings) on 4 vCPUs (AMD EPYC), summing to 1.9 min.", "r²SCAN single point, 2 runs (20 atoms, 96 k-points, spin-polarised, light settings): 9 to 11 s each on 16 vCPUs (AMD EPYC).", "r²SCAN relaxation (10 atoms, 224 k-points, 6 steps): 16 s on 4 vCPUs (AMD EPYC).", "r²SCAN single point with band energies (10 atoms, 256 k-points, bands at 158 k-points): 9 s on 16 vCPUs (AMD EPYC).", "The learned potential PET-MAD, first guess at the structure, which DFT may not use (10 atoms): 9 s on 4 vCPUs (AMD EPYC).", "r²SCAN single point, 10 runs: from 7 s (10 atoms, 192 k-points, light settings) to 27 s (20 atoms, 96 k-points, spin-polarised, light settings) on 4 vCPUs (AMD EPYC), summing to 2.5 min.", "r²SCAN single point, 6 runs: from 12 s (10 atoms, 180 k-points, spin-polarised, light settings) to 3.5 min (60 atoms, 96 k-points) on 16 vCPUs (AMD EPYC), summing to 5.3 min.", "r²SCAN relaxation, 3 runs: from 14 s (10 atoms, 216 k-points, spin-polarised, 5 steps) to 3.1 min (60 atoms, 48 k-points, 4 steps) on 16 vCPUs (AMD EPYC), summing to 3.6 min.", "r²SCAN single point with band energies (10 atoms, 252 k-points, bands at 138 k-points): 9 s on 16 vCPUs (AMD EPYC).", "The learned potential PET-MAD, relaxations of the shaken end members, with the choice of their supercell (60 atoms): 23 s on 4 vCPUs (Intel Xeon).", "icet and the learned potential PET-MAD, search for a special quasirandom structure, and its relaxation to start DFT from (60 atoms): 32 s on 4 vCPUs (Intel Xeon).", "Together these used 2.9 vCPU-hours.", "Its runs, timed or not, include those on its pure end members."]}}